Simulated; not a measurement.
{"formula": "Rb2CdFeCl6", "space_group": "C2/m", "property": "orbital make-up of the electronic states", "method": {"name": "r²SCAN+U+rVV10 (U = 2.5 eV on Fe), with Löwdin's projections of the states", "program": "our DFT code", "known_error": "In our tests on eleven compounds of Cr to Ni, VASP's U, which acts on other orbitals than our DFT code's, gave the d states 1 to 9 points more of the valence edge, in one made the lowest empty state another band's, and moved the d states' centre up by up to 0.4 eV and the anion's p down by up to 0.6 in the five where those were compared, while another choice of orbitals often changes a share by 10 to 60% of itself."}, "notes": ["Our DFT code projects the states on free atoms' orbitals, made orthogonal by Löwdin's method, and our own script averages over energy, so counts and shares are approximate.", "A shell's centre is the mean energy of the middle 80% of its filled states, over all its element's atoms, and its marks are the means around their 10% and 90% points. Its count includes its share of the bonds, so a formally empty shell has one too.", "In our tests against measurement (in arXiv:1505.05245 and arXiv:2007.11150), r²SCAN put the d states of Zn and Cd 1.6 to 3.2 eV too high.", "Energies are from the valence-band top, and states are counted down to −12 eV, or −17 for Rb 4p, Cd 4d and Cl 3p. A shell may have gaps between its marks, so its centre is a mean and needn't be a level. Weight in a distant band can pull a mark far out, and the centre too.", "The U lowers the filled states of the shell that it acts on and raises the empty ones, so these figures depend on its size.", "The shares of the highest filled and the lowest empty state are means over any states that are degenerate with them. Those within 0.3 eV can differ, since a flatter band nearby can outweigh that state.", "The rest of the states lies in shells that aren't named, such as most elements' outer s, or in no orbital, as between the atoms. Most metals' empty p shells aren't projected on, so their neighbours' counts and shares take in part of that weight.", "These states are calculated without spin–orbit coupling, which would split Rb 4p.", "The remaining notes are on the crystal's structure and ground state.", "In our tests on five chlorides and bromides, the gap in r²SCAN with a U was up to 1.5 eV too narrow.", "r²SCAN+U+rVV10 can choose the wrong magnetic order, or give one to a crystal that really has none.", "With a U, an order of the d orbitals can distort a crystal far more than it really does."], "caution": "The crystal's structure or ground state is in some doubt; see the notes after the results.", "values": {"filled_shells": {"Rb 4p": {"electrons_per_atom": 6.0, "centre_eV": -9.52, "lower_mark_eV": -9.6, "upper_mark_eV": -9.5}, "Cd 4d": {"electrons_per_atom": 10.0, "centre_eV": -7.55, "lower_mark_eV": -7.7, "upper_mark_eV": -6.9}, "Fe 3d": {"electrons_per_atom": 6.2, "centre_eV": -3.46, "lower_mark_eV": -5.1, "upper_mark_eV": -0.2}, "Cl 3p": {"electrons_per_atom": 5.7, "centre_eV": -2.28, "lower_mark_eV": -4.2, "upper_mark_eV": -1.2}}, "shares_within_0.3_eV_of_the_valence_band_top_percent": {"Fe 3d": 84, "Cl 3p": 14, "the rest": 1}, "shares_within_0.3_eV_of_the_conduction_band_bottom_percent": {"Fe 3d": 88, "Cl 3p": 5, "the rest": 7}, "shares_of_the_highest_filled_state_percent": {"Fe 3d": 83, "Cl 3p": 16, "the rest": 1}, "shares_of_the_lowest_empty_state_percent": {"Fe 3d": 83, "Cl 3p": 5, "the rest": 12}}, "structure": {"cell": {"a": 12.294, "b": 7.068, "c": 12.707, "beta": 108.17}, "sites": [["Rb", "4i", 0.1276, 0, 0.3935], ["Rb", "4i", 0.3016, 0, 0.8615], ["Cd", "4i", 0.4003, 0, 0.2337], ["Fe", "2a", 0, 0, 0], ["Fe", "2d", 0, 0.5, 0.5], ["Cl", "4i", 0.1791, 0, 0.1567], ["Cl", "4i", 0.3871, 0, 0.6366], ["Cl", "8j", 0.0797, 0.2448, 0.9044], ["Cl", "8j", 0.1228, 0.253, 0.6167]], "relaxed_in": "r²SCAN+U+rVV10 (U = 2.5 eV on Fe)", "starting_structure": "a calculated one from the Open Quantum Materials Database"}, "ground_state": {"method": "r²SCAN+U+rVV10", "program": "our DFT code", "energy_above_hull_meV_per_atom": 14, "magnetic_order": "antiferromagnetic"}, "notes_on_the_results": {"notes": ["The highest energy at which Rb 4p holds most of the states is −9.43 eV, and the next band begins 1.70 eV above that.", "The remaining notes are on the crystal's structure and ground state.", "The crystal's relaxation began in space group R-3m with 20 atoms in the primitive cell, and didn't keep that symmetry.", "The electrons with a U may settle in several states, and this is the lowest that a search found in this cell."]}, "run_times": {"this_property": ["Our DFT code, r²SCAN+U+rVV10 single point with density of states (40 atoms, 36 k-points, 200-point k-mesh for the density of states, spin-polarised): 9.2 min on 16 vCPUs (Intel Xeon)."]}}